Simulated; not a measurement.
{"formula": "K2SrPuO4", "space_group": "P2/m", "property": "relaxed structure and formation energy", "method": {"name": "r²SCAN+U (U = 1 eV on Pu)", "program": "dft", "known_error": "On 18 oxides and halides of Np and Pu in our tests, each left out of the fit of its elements' energies, it missed measured formation enthalpies by 0.04 eV per atom on average, but, partly against estimated enthalpies, it put some halides 0.05 to 0.27 too low."}, "notes": ["A learned potential took the relaxation's first steps, and DFT finished it. No distortion of lower symmetry was looked for, except any that an order of spins or orbitals brings, so the crystal may be unstable against one.", "The values with spin–orbit coupling rest on a further run, with no atom moved and the spins started along c. All the others leave it out.", "The hull is built from a list of measured and predicted phases of these elements, in the same method. Most of those were relaxed by a learned potential and then loosely by DFT, which in a few left the potential's cell as it was.", "The energies of the metals with a U, and of O₂, F₂ and Cl₂, each have a shift that is fitted to measured formation enthalpies.", "The density takes Pu's mass number as 244.", "A label such as K1 counts that element's sites, in the structure's order.", "The formation energy is relative to bcc K, fcc Sr (ferromagnetic in r²SCAN, unlike the real metal; the moments lower that metal by about 8 meV per Sr atom), Pu's fitted energy and O₂'s fitted energy.", "Our list of phases has no other structure of this formula, so none was compared.", "The moments on plutonium are the spins alone, without the orbital moment, which opposes the spin and is usually as large or larger. The real moments on plutonium, and their order, may be quite different, or they may vanish.", "Plutonium has no stable isotope, so this crystal is radioactive.", "Its gap is called direct or indirect in the zone of the magnetic cell, which is twice as large as the crystal's primitive cell and folds its bands.", "The formation energy isn't corrected for spin–orbit coupling.", "In our tests on NpO₂ and PuO₂, the gap in r²SCAN+U was 0.9 to 1.4 eV too narrow (against the measured gaps in McCleskey et al., J. Appl. Phys. 113, 013515, 2013).", "With spin–orbit coupling a gap in r²SCAN+U is usually too narrow, so it needn't be nearer the real one than the gap without.", "r²SCAN+U can choose the wrong magnetic order, or give one to a crystal that really has none."], "caution": "Some of these results are doubtful; see the notes after them.", "values": {"formation_energy_eV_per_atom": -2.711, "energy_above_hull_meV_per_atom": 0, "band_gap_eV": 1.99, "gap_is_direct": false, "least_direct_gap_eV": 2.11, "density_g_per_cm3": 5.64, "volume_Å3_per_atom": 17.43, "magnetic_order": "antiferromagnetic", "kind_of_order_is_decided_in_this_method": true, "net_moment_μB_per_formula_unit": 0.0, "band_gap_with_spin_orbit_eV": 1.79, "dimensions_of_bonding": 3, "is_polar": false, "nearest_neighbours_Å": {"Pu–O": 2.18, "Sr–O": 2.5, "K–O": 2.73}, "neighbours": {"K1": "6 O (4 at 2.87 and 2 at 3.03 Å) [KO₆ octahedron, angles 78 to 102°]", "K2": "6 O (2 at 2.73 and 4 at 2.75 Å) [KO₆ octahedron, angles 74 to 106°]", "Sr": "6 O (4 at 2.50 and 2 at 2.52 Å) [SrO₆ octahedron, angles 76 to 104°]", "Pu": "6 O (2 at 2.18 and 4 at 2.34 Å) [PuO₆ octahedron, angles 79 to 101°]", "O1": "1 Pu at 2.18 Å, 2 Sr at 2.50 Å and 3 K (2 at 2.75 and 1 at 3.03 Å)", "O2": "2 Pu at 2.34 Å, 1 Sr at 2.52 Å and 3 K (1 at 2.73 and 2 at 2.87 Å)"}, "shortest_distances_of_other_pairs_Å": {"K–K": 3.6, "Sr–Sr": 3.6, "Pu–Pu": 3.6, "Sr–Pu": 3.61, "K–Sr": 3.72, "K–Pu": 3.72}, "lowest_mixture_of_other_formulas": [{"formula": "K2PuO3", "space_group": "C2/c", "share_of_atoms": 0.75, "formation_energy_eV_per_atom": -2.594, "structure_is_by_analogy": true}, {"formula": "SrO", "space_group": "Fm-3m", "share_of_atoms": 0.25, "formation_energy_eV_per_atom": -3.05, "structure_is_from": "the Materials Project"}], "energy_above_that_mixture_meV_per_atom": -3}, "structure": {"cell": {"a": 6.26, "b": 3.605, "c": 6.532, "beta": 108.88}, "sites": [["K", "1a", 0, 0, 0], ["K", "1e", 0.5, 0.5, 0], ["Sr", "1f", 0, 0.5, 0.5], ["Pu", "1g", 0.5, 0, 0.5], ["O", "2m", 0.2697, 0, 0.6887], ["O", "2n", 0.2904, 0.5, 0.3072]], "relaxed_in": "r²SCAN+U (U = 1 eV on Pu)", "before_relaxation": {"source": "a calculated one from the Alexandria database", "space_group": "P2/m", "cell": {"a": 6.297, "b": 3.615, "c": 6.608, "beta": 108.93}, "sites": [["K", "1a", 0, 0, 0], ["K", "1e", 0.5, 0.5, 0], ["Sr", "1f", 0, 0.5, 0.5], ["Pu", "1g", 0.5, 0, 0.5], ["O", "2m", 0.2725, 0, 0.6864], ["O", "2n", 0.2907, 0.5, 0.3082]]}}, "notes_on_the_results": {"notes": ["Through its 6 O, Sr shares edges with 2 Sr and 4 Pu. Through its 6 O, Pu shares edges with 4 Sr and 2 Pu. That count leaves out K.", "Occupations of the f shells' natural orbitals, out of 1 for each spin, with U = 1 eV on Pu: Pu, majority 0.99 × 4, 0.21, 0.14 × 2 and minority 0.14, 0.10 × 2, 0.05, 0.04, 0.03, 0.00. These 5f orbitals are found without spin–orbit coupling, which would mix them, so the real states are combinations of them.", "The electrons with a U may settle in several states, and this is the lowest that a search found in this cell."]}, "run_times": {"relaxation_and_ground_state": ["The learned potential PET-OMat, first guess at the structure, which DFT may not use (8 atoms): 8 s on 4 vCPUs (AMD EPYC).", "r²SCAN+U single point, 17 runs (spin-polarised): from 13 s (8 atoms, 48 k-points, light settings) to 60 s (32 atoms, 12 k-points, light settings) on 4 vCPUs (Intel Xeon), summing to 8.0 min.", "r²SCAN+U single point (16 atoms, 5×5×5 k-mesh, spin-polarised): 37 s on 16 vCPUs (Intel Xeon).", "r²SCAN+U search for the lowest filling of the orbitals, 2 runs (spin-polarised, light settings): 41 s (16 atoms, 2×2×2 k-mesh) and 58 s (8 atoms, 16 k-points) on 4 vCPUs (Intel Xeon).", "r²SCAN+U relaxation, 2 runs (spin-polarised): 38 s (8 atoms, 72 k-points, 6 steps) and 99 s (16 atoms, 5×5×5 k-mesh, 4 steps) on 16 vCPUs (Intel Xeon).", "r²SCAN+U single point with band energies, 2 runs (16 atoms, 5×5×5 k-mesh, spin-polarised): 37 s (bands at 21 k-points) and 68 s (bands at 89 k-points) on 16 vCPUs (Intel Xeon).", "r²SCAN+U single point with band energies (16 atoms, 3×3×3 k-mesh, bands at 11 k-points, spin-polarised): 73 s on 4 vCPUs (Intel Xeon).", "r²SCAN+U+SOC single point with band energies, 2 runs (16 atoms, 3×3×3 k-mesh): 1.9 min (bands at 11 k-points) and 12 min (with a search for the band edges over many further k-points) on 16 vCPUs (Intel Xeon).", "Together these used 5.8 vCPU-hours."]}}